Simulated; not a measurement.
{"formula": "K2MoO2S2", "space_group": "C2/c", "property": "Seebeck coefficient against doping and temperature", "of": {"carriers": "electrons"}, "method": {"name": "Boltzmann equation at a constant relaxation time, on HSE06's bands with spin–orbit coupling, as our own script fitted them to its levels and r²SCAN's", "program": "The DFT code and BoltzTraP2 26.3.1", "known_error": "In our only tests with gaps over 1 eV in r²SCAN, on three oxides and TiCoSb, whose gaps reach 2.2 eV, it fell short of all 14 measured coefficients, typically by a third. Our checks add no k-points between the lines that a note describes, so a value can occasionally be off by several times what they show, above all where many bands cross near an edge, as in a supercell."}, "notes": ["Each mass is that of one parabolic band with as many electrons and the same conductivity or Seebeck coefficient.", "While one sign of carrier conducts, the coefficient depends on how the relaxation time changes with energy, and not on its length. The second set of values has scattering in proportion to the density of states, which in doped crystals missed measurements by more, nearly always falling short, and sometimes had the wrong sign.", "The highest power factor is sought among the dopings of 10¹⁷ to 10²¹ per cm³ that give the coefficient the carriers' own sign, and leave the Fermi level within 0.5 eV of the gap.", "Doping only moves the Fermi level in the static crystal's bands, which is crude at 10²¹ per cm³. Phonon drag and polarons are left out, and whether the crystal can be so doped or so heated isn't calculated.", "The remaining notes are on the crystal's structure and ground state.", "The gap in r²SCAN+rVV10 is typically 20 to 30% too narrow, by our tests."], "caution": "Some of these results are doubtful; see the notes after them.", "values": {"net_doping_per_cm3": [1e+18, 1e+19, 1e+20, 1e+21], "seebeck_coefficient_microvolt_per_K": {"300 K": [-619, -421, -223, -50], "600 K": [-678, -479, -281, -89], "900 K": [-710, -511, -313, -116]}, "seebeck_coefficient_with_scattering_by_density_of_states_microvolt_per_K": {"300 K": [-608, -410, -212, -32], "600 K": [-658, -460, -261, -60], "900 K": [-685, -487, -288, -84]}, "seebeck_coefficient_by_axis_microvolt_per_K": {"best conducting": {"300 K": [-620, -421, -223, -50], "600 K": [-678, -480, -281, -89], "900 K": [-710, -512, -313, -116]}, "second": {"300 K": [-619, -421, -223, -50], "600 K": [-677, -478, -280, -87], "900 K": [-708, -509, -310, -112]}, "third": {"300 K": [null, null, null, null], "600 K": [null, null, null, null], "900 K": [null, null, null, null]}}, "conductivity_over_relaxation_time_1e18_per_ohm_m_s": {"300 K": [0.022, 0.22, 2.2, 18], "600 K": [0.019, 0.19, 1.9, 16], "900 K": [0.016, 0.16, 1.6, 13]}, "conductivity_over_relaxation_time_by_axis_1e18_per_ohm_m_s": {"best conducting": {"300 K": [0.042, 0.42, 4.1, 34], "600 K": [0.036, 0.36, 3.6, 29], "900 K": [0.03, 0.3, 2.9, 24]}, "second": {"300 K": [0.025, 0.25, 2.4, 20], "600 K": [0.021, 0.21, 2.1, 17], "900 K": [0.017, 0.17, 1.7, 14]}, "third": {"300 K": [null, null, null, null], "600 K": [null, null, null, null], "900 K": [null, null, null, null]}}, "fermi_level_above_the_conduction_band_bottom_eV": {"300 K": [-0.13, -0.07, -0.01, 0.13], "600 K": [-0.31, -0.19, -0.06, 0.11], "900 K": [-0.5, -0.32, -0.14, 0.08]}, "conductivity_mass_in_electron_masses": {"300 K": [1.3, 1.3, 1.3, 1.6], "600 K": [1.5, 1.5, 1.5, 1.8], "900 K": [1.8, 1.8, 1.8, 2.2]}, "seebeck_mass_in_electron_masses": {"300 K": [2.7, 2.6, 2.5, 1.7], "600 K": [2.1, 2.1, 2.0, 1.6], "900 K": [1.8, 1.8, 1.7, 1.4]}, "highest_power_factor_over_relaxation_time_1e10_W_per_m_K2_s": {"300 K": 12, "600 K": 19, "900 K": 22}, "doping_at_that_power_factor_per_cm3": {"300 K": 2e+20, "600 K": 3e+20, "900 K": 4e+20}, "seebeck_coefficient_at_that_power_factor_microvolt_per_K": {"300 K": -171, "600 K": -180, "900 K": -191}, "gap_of_these_bands_eV": 2.79}, "structure": {"cell": {"a": 10.937, "b": 7.058, "c": 9.467, "beta": 120.68}, "sites": [["K", "8f", 0.2066, 0.0541, 0.3345], ["Mo", "4e", 0, 0.5731, 0.25], ["O", "8f", 0.1537, 0.4344, 0.3295], ["S", "8f", 0.0168, 0.24, 0.9475]], "relaxed_in": "r²SCAN+rVV10", "starting_structure": "a calculated one from the Materials Project"}, "ground_state": {"method": "r²SCAN+rVV10", "program": "dft", "energy_above_hull_meV_per_atom": 0, "magnetic_order": "none"}, "notes_on_the_results": {"notes": ["The bands are r²SCAN's, corrected by a fit to HSE06's own levels at 36 k-points. Near the edges the fit misses a point that is left out of it by about 1 meV, on average.", "The bands have a gap of 2.79 eV, against a gap of 2.20 eV in r²SCAN with spin–orbit coupling.", "Within 0.3 eV of their bottom, the conduction bands have minima at the zone-boundary point k = (0.5, 0.5, 0) (one valley). Here k is in the reciprocal axes of the conventional cell. Valleys with a barrier of under 15 meV between them count as one. Where two bands cross, the interpolation can make the crossing look like a valley.", "The sums count the calculated bands' states within 1.2 eV of the band edges, with BoltzTraP2's limit on the Fermi function's argument (fd._FD_XMAX) set to 60. For the second set, our script finds the mean squared velocity at each energy in bins of 0.005 meV, on up to eight randomly shifted k-meshes.", "BoltzTraP2 interpolated the bands from 2,504 k-points that symmetry leaves distinct, and misses further points near the edges by about 1 meV. The crystal's lattice planes lie up to 8.1 Å apart, so each k-point near a band edge was put on a line of 16 across the zone, at right angles to those planes. As a check, the sums were repeated with lines of half as many, and with a Fourier series that is smoother from one line to the next, each time with other random shifts. That changes the given tables of Seebeck coefficients and conductivities by 2% or less, with a coefficient's size taken as at least 86 μV/K and at most 500. The values along an axis are null wherever it conducts under 2% as well as the best, since the fit's errors of a few meV can exceed the bands' own dispersion along it.", "The values without an axis are for grains of all orientations side by side. In so low a symmetry the axes are the conductivity's principal ones, which are found anew at each doping and temperature. It can conduct under 5% as well along the third as it does at best, so the coefficient there is of little use."]}, "run_times": {"this_property": ["r²SCAN single point (14 atoms, 45 k-points): 10 s on 4 vCPUs (AMD EPYC).", "r²SCAN single point (14 atoms, 144 k-points): 8 s on 16 vCPUs (AMD EPYC).", "r²SCAN single point with band energies, 2 runs (14 atoms, 45 k-points): 8 s (bands at 97 k-points) and 10 s (bands at 85 k-points) on 16 vCPUs (AMD EPYC).", "r²SCAN single point with band energies (14 atoms, 45 k-points, bands at 19 k-points): 15 s on 4 vCPUs (AMD EPYC).", "r²SCAN+SOC single point with band energies, 6 runs (14 atoms, 45 k-points): from 7 s (bands at 6 k-points) to 33 s (bands at 90 k-points) on 16 vCPUs, summing to 2.2 min.", "Gaussian-process model of a hybrid's correction to the bands, 3 runs: 2 s each on 4 vCPUs (AMD EPYC), summing to 6 s.", "HSE06+SOC single point with band energies, 2 runs (14 atoms, 15 k-points, light settings): 69 s (bands at 18 k-points) and 2.3 min (bands at 12 k-points) on 16 vCPUs.", "r²SCAN+SOC single point with band energies, 18 runs (14 atoms, 45 k-points): from 33 s (bands at 124 k-points) to 3.2 min (bands at 123 k-points) on 16 vCPUs (Intel Xeon), summing to 31 min.", "BoltzTraP2, band interpolation and Boltzmann transport, 3 runs (14 atoms, 10 bands): from 21 s (1,256 irreducible k-points) to 53 s (2,504 irreducible k-points) on 4 vCPUs (AMD EPYC), summing to 2.0 min.", "BoltzTraP2, band interpolation and search for valleys (14 atoms, 10 bands, 286 irreducible k-points): 3 s on 4 vCPUs (AMD EPYC).", "Together these used 10 vCPU-hours."]}}